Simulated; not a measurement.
{"formula": "MgSn(BO3)2", "space_group": "R-3", "property": "point defect", "of": {"defect": "Mg vacancy"}, "method": {"name": "HSE06 supercell at one k-point, with the atoms held where r²SCAN left them after a search in PBEsol, and corrected for its size", "program": "VASP 6.6.1, with our DFT code for the band gap and the permittivities, and pydefect 0.10.1 for the correction", "known_error": "This sort of defect wasn't checked systematically, but donors' levels deeper than 0.1 eV were 0.3 eV from measured ones on average, and anion vacancies' 0.5 eV; it binds localised holes less deeply than our study in r²SCAN, by up to 2 eV in the widest gaps."}, "notes": ["Charges from +2 to −2 were calculated, in a supercell of 110 atoms whose images lie 10.3 Å apart. There, at one mean-value k-point, away from Γ, VASP relaxed 30 defect structures with PBEsol, and then, with r²SCAN, the best at each charge that the defect held. A relaxation stops, often at its first step in the second functional, once it is predicted to gain under 4 meV more in the first or 8 meV in the second, and that gain is counted. One that runs out of steps may have up to 50 meV left. The size correction (after Kumagai and Oba) uses a static permittivity of 7.4 to 8.4 by axis.", "VASP then ran HSE06 on three of the defect's structures and on the perfect cell, with the atoms held. Those are the states that were stable in r²SCAN or might become so, and the hybrid hasn't tested any other charge. The valence-band top is the perfect cell's highest level, moved by r²SCAN's step from its k-point to the true top, and the gap of 5.8 eV is HSE06's by our DFT code. These values leave out spin–orbit coupling, which hardly changes the ground state's gap.", "The remaining notes are on the crystal's structure and ground state.", "The gap in r²SCAN is typically 20 to 30% too narrow, by our tests."], "caution": "Some of these results are doubtful; see the notes after them.", "values": {"stable_charges": null, "transition_levels": null}, "structure": {"cell": {"a": 4.715, "c": 14.937}, "sites": [["Mg", "3a", 0, 0, 0], ["Sn", "3b", 0, 0, 0.5], ["B", "6c", 0, 0, 0.248], ["O", "18f", 0.0024, 0.2932, 0.2485]], "relaxed_in": "r²SCAN", "starting_structure": "a calculated one from the Materials Project"}, "ground_state": {"method": "r²SCAN", "program": "our DFT code", "energy_above_hull_meV_per_atom": 0, "magnetic_order": "none"}, "notes_on_the_results": {"notes": ["Its levels in HSE06 aren't settled, since not every run finished soundly.", "Counting from the valence-band top, the study from r²SCAN's energies, in the same gap, has (0/−1) not settled; (−1/−2) at 2.25 eV. That study's energy at a charge of −1 isn't plain r²SCAN's, whose self-interaction tends to spread a carrier. The trapped hole's energy is taken from its orbital, as calculated in the same structure without that carrier.", "These further numbers aren't settled. By HSE06's own states, at −1 and −2, (−1/−2) lies 1.53 eV above the valence-band top."]}, "run_times": {"this_property": ["Our DFT code, r²SCAN single point (10 atoms, 100 k-points): 6 s on 4 vCPUs (AMD EPYC).", "Our DFT code, HSE06 single point with band energies (10 atoms, 4×4×4 k-mesh, bands at 1 k-point): 15 s on 16 vCPUs (AMD EPYC).", "Our DFT code, r²SCAN single point with band energies (10 atoms, 200 k-points, bands at 4 k-points): 8 s on 4 vCPUs (AMD EPYC).", "Our DFT code, r²SCAN DFPT Γ-point phonons, permittivity and Born charges with their ground state (10 atoms, 100 k-points, further k-points of its own for the field's response): 16 s on 16 vCPUs (AMD EPYC).", "pydefect, finite-size charge corrections, 37 runs: 2 to 15 s each on 4 vCPUs, summing to 2.3 min.", "Its runs, timed or not, include those on the perfect crystal, and the semilocal search for the defect's structures."]}}